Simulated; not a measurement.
{"formula": "YInSe3", "space_group": "R3m", "property": "relaxed structure and formation energy", "method": {"name": "r²SCAN+rVV10", "program": "dft", "known_error": "On layered crystals in our tests, it missed measured formation enthalpies by 0.08 eV per atom and volumes by 1.9% on average. Its competing phases and elements may have used any of our builds. Put on one zero, their energies agreed within 0.13 meV per atom in nine of ten, but about one magnetic run in fifty ended in another state."}, "notes": ["A learned potential took the relaxation's first steps, and DFT finished it. No distortion of lower symmetry was looked for, except any that an order of spins or orbitals brings, so the crystal may be unstable against one.", "The hull is built from a list of measured and predicted phases of these elements, in the same method. Most of those were relaxed by a learned potential and then loosely by DFT, which in a few left the potential's cell as it was.", "In our tests the cohesive energies of 22 transition metals missed by 0.4 eV per atom on average, and a compound carries its elements' errors in proportion.", "A label such as Se1 counts that element's sites, in the structure's order.", "The formation energy is relative to hcp Y (ferromagnetic in r²SCAN+rVV10, unlike the real metal; the moments lower that metal by about 40 meV per Y atom), fcc In and trigonal Se."], "caution": "Some of these results are doubtful; see the notes after them.", "structure": {"cell": {"a": 4.14, "c": 29.108}, "sites": [["Y", "3a", 0, 0, 0], ["In", "3a", 0, 0, 0.4784], ["Se", "3a", 0, 0, 0.1835], ["Se", "3a", 0, 0, 0.3912], ["Se", "3a", 0, 0, 0.6182]], "relaxed_in": "r²SCAN+rVV10", "before_relaxation": {"source": "a calculated one from the Alexandria database", "space_group": "R3m", "cell": {"a": 4.189, "c": 30.13}, "sites": [["Y", "3a", 0, 0, 0], ["In", "3a", 0, 0, 0.4747], ["Se", "3a", 0, 0, 0.1798], ["Se", "3a", 0, 0, 0.3896], ["Se", "3a", 0, 0, 0.6201]]}}, "values": {"formation_energy_eV_per_atom": -1.406, "energy_above_hull_meV_per_atom": 27, "cohesive_energy_eV_per_atom": 4.42, "band_gap_eV": 1.05, "gap_is_direct": true, "least_direct_gap_eV": 1.05, "density_g_per_cm3": 5.08, "volume_Å3_per_atom": 28.8, "magnetic_order": "none", "dimensions_of_bonding": 2, "is_polar": true, "nearest_neighbours_Å": {"In–Se": 2.54, "Y–Se": 2.78}, "neighbours": {"Y": "6 Se (3 at 2.78 and 3 at 2.92 Å) [YSe₆ octahedron, angles 87 to 96°]", "In": "4 Se (1 at 2.54 and 3 at 2.64 Å) [InSe₄ tetrahedron, angles 103 to 115°]", "Se1": "3 In at 2.64 Å", "Se2": "1 In at 2.54 Å and 3 Y at 2.92 Å", "Se3": "3 Y at 2.78 Å"}, "lowest_mixture_of_other_formulas": [{"formula": "In2Se3", "space_group": "I4_1/amd", "share_of_atoms": 0.5, "formation_energy_eV_per_atom": -0.674, "structure_is_by_analogy": true}, {"formula": "Y2Se3", "space_group": "Fddd", "share_of_atoms": 0.5, "formation_energy_eV_per_atom": -2.192, "structure_is_from": "the Materials Project"}], "energy_above_that_mixture_meV_per_atom": 27}, "notes_on_the_results": {"notes": ["Through its 6 Se, Y shares edges with 6 Y, and corners with 3 In. Through its 4 Se, In shares corners with 3 Y and 6 In (In–Se–In 103°).", "The strongest bonds, judged by their lengths, form layers, and the shortest contact between those is Se–Se at 3.80 Å.", "Another structure of this formula, one from OQMD in space group R3m too, lies 2 meV per atom below the crystal, which counts as a tie, and has nearly the same volume.", "No moments survive from a start with parallel spins.", "The band gap is direct, at Γ.", "At its size, the gap in r²SCAN+rVV10 is typically 20 to 40% too narrow, by our tests, and can be under half the real one."]}, "run_times": {"relaxation_and_ground_state": ["The learned potential PET-MAD, first guess at the structure, which DFT may not use (5 atoms): 11 s on 4 vCPUs (AMD EPYC).", "r²SCAN+rVV10 single point (5 atoms, 100 k-points, spin-polarised): 11 s on 4 vCPUs (AMD EPYC).", "r²SCAN+rVV10 relaxation (5 atoms, 121 k-points, 8 steps): 17 s on 4 vCPUs (AMD EPYC).", "r²SCAN+rVV10 relaxation (5 atoms, 338 k-points, 2 steps): 7 s on 16 vCPUs (AMD EPYC).", "r²SCAN+rVV10 single point with band energies, 2 runs (5 atoms, 100 k-points): 8 s (bands at 59 k-points) and 8 s (bands at 3 k-points) on 4 vCPUs (AMD EPYC).", "Together these used 5.5 vCPU-minutes."]}}